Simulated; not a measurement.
{"formula": "BaGa(BO3)F2", "space_group": "P6_3/m", "property": "point defect", "of": {"defect": "Be on B's site"}, "method": {"name": "r²SCAN supercell at one k-point, searched from several starting structures in PBEsol, relaxed in VASP, given its energies by single points in our DFT code, corrected for its size, and set against HSE06's band edges", "program": "VASP 6.6.1 for the supercells' structures, with our DFT code for their energies, our DFT code for the band edges and the permittivity, and pydefect 0.10.1 for the correction", "known_error": "Twenty-four acceptors' levels were 0.26 eV from measured ones on average, and mostly too deep, and localised holes were up to 0.8 eV too deep; formation energies were 0.5 eV off for Schottky and Frenkel pairs, nearly all in halides, and a like calculation of neutral oxygen vacancies was 0.8 eV off. All those tests but the oxygen vacancies' had VASP's energies for the supercells, and not our DFT code's. The cells weren't relaxed again in our DFT code, which would usually change the energies only slightly. A capture's relaxation and emission peak are more sensitive to that."}, "notes": ["Charges from +1 to −1 were calculated, in a supercell of 64 atoms whose images lie 9.6 Å apart. There, at one mean-value k-point, away from Γ, VASP relaxed eight defect structures with PBEsol, and then, with r²SCAN, the best at each charge that the defect held. A relaxation stops, often at its first step in the second functional, once it is predicted to gain under 4 meV more in the first or 8 meV in the second, and that gain is counted. One that runs out of steps may have up to 50 meV left. The size correction (after Kumagai and Oba) uses a static permittivity of 9.4 to 10.1 by axis.", "Each charge's spin was chosen in PBEsol, at a k-point that splits degenerate levels, so a higher one may be the true one. Only the nearest neighbours are listed, so longer bonds may be left out. HSE06 often makes so wide a gap too narrow, by a few tenths of an eV or, in the widest, by over 2 eV, so levels may lie further from one edge or both than is given, and one just inside the true gap may be missed. The edges' error also passes into the formation energies of charged states, and of those with a shallow or localised carrier.", "The remaining notes are on the crystal's structure and ground state.", "The gap in r²SCAN is typically 20 to 30% too narrow, by our tests."], "caution": "Some of these results are doubtful; see the notes after them.", "values": {"host_band_gap_eV": 7.21, "stable_charges": [1, 0, -1], "transition_levels": [{"charges": "+1/0", "above_valence_band_eV": null, "below_conduction_band_eV": null}, {"charges": "0/-1", "above_valence_band_eV": 2.22, "below_conduction_band_eV": 4.99, "kind": "hole localised at the defect"}], "formation_energy_with_fermi_level_at_valence_band_top_eV": {"+1": null, "0": 2.47, "-1": 4.68}, "formation_energy_with_fermi_level_in_mid_gap_eV": 1.08, "growth_for_these_energies": {"favours_the_defect": "most", "chemical_potentials_from_elements_at_0_K_eV": {"Be": -4.86, "B": -5.03}, "in_equilibrium_with": ["O₂ gas at 1000 K and 1 bar", "solid BaF₂ from the Materials Project", "solid Ga₂O₃ from the Materials Project", "solid BeO from the Materials Project"]}, "unpaired_electrons": {"+1": 2, "0": 1, "-1": 0}, "capture_of_a_carrier": {"charge_before": 0, "captures": "electron", "zero_phonon_line_eV": 4.99, "relaxation_energy_eV": 1.55, "mean_phonon_energy_meV": 64, "huang_rhys_factor": 24.1, "classical_barrier_to_nonradiative_capture_eV": 1.92, "emission_peak_if_radiative_eV": 3.45, "emission_width_at_300_K_eV": 0.81}}, "structure": {"cell": {"a": 4.894, "c": 9.579}, "sites": [["Ba", "2b", 0, 0, 0], ["Ga", "2c", "1/3", "2/3", 0.25], ["B", "2d", "2/3", "1/3", 0.25], ["O", "6h", 0.3753, 0.0652, 0.25], ["F", "4f", "1/3", "2/3", 0.0457]], "relaxed_in": "r²SCAN", "starting_structure": "a measured one from the Crystallography Open Database"}, "ground_state": {"method": "r²SCAN", "program": "our DFT code", "energy_above_hull_meV_per_atom": 0, "magnetic_order": "none"}, "notes_on_the_results": {"notes": ["Aligned by the mean electrostatic potential, HSE06's valence-band top lies 0.86 eV below r²SCAN's, and its conduction-band bottom 0.37 eV above r²SCAN's, whose gap is 5.98 eV with the supercell's settings. Unless it is said below, a deep level stays put while those edges move, so its depth changes by that edge's shift.", "The formation energies and levels are from single points in our DFT code with r²SCAN, at the same k-point, on the structures that VASP relaxed: the perfect cell's and the defect's at charges of +1, 0 and −1, and also as the trapped hole distorts it. The elements' energies are our DFT code's too, as the chemical potentials are. The structures, the spins, the orbitals that decide which states count and the relaxation that follows a capture are VASP's. So are r²SCAN's own gap and band edges above, and the energy by which the perfect crystal traps a carrier, which therefore compares only roughly with the energies here.", "At the level (0/−1) the hole is localised on a single O (one with 2 Ba, 1 Be and 1 Ga neighbours). Its energy is taken from the orbital that it empties, in the distorted cell with that orbital filled, since r²SCAN would spread it out, and moves with the valence-band top from r²SCAN to HSE06.", "At a charge of −1, it has 3 O at 1.52 Å, where B had 3 O at 1.37 Å. At a charge of +1, with two unpaired electrons and 79% of the atoms' spin on three O, it has 3 O at 1.50 to 1.53 Å, where B had 3 O at 1.37 Å. At a charge of 0 the defect has the localised hole. 79% of its orbital is on one O, with 6% on one F nearby. The O's bond to Be, of 1.52 Å, lengthens by 0.07 Å, its bond to Ga, of 1.80 Å, lengthens by 0.09 Å, and its 2 bonds to Ba, of 2.81 Å, change by between −0.01 and +0.46 Å. The O moves 0.31 Å relative to those neighbours.", "At a charge of 0 the defect can capture an electron from the conduction-band bottom, which frees 4.99 eV. The atoms then move, by 3.6 amu^½ Å in mass-weighted distance, and give 1.55 eV to phonons, so the emission peaks at 3.45 eV. Of that relaxation, 0.52 eV is the correction for the cell's size, mostly for the ions' polarisation beyond it. The motion and its forces are only those within the cell. By the forces that set off that motion, the phonons' mean energy is 64 meV, and so the Huang–Rhys factor is 24. That makes the band 0.74 eV wide at half its height in the cold, and 0.81 eV at 300 K. The two states' parabolas cross 1.9 eV up, which is the classical barrier to capture without light. Any error in HSE06's gap passes into these energies. Stiff modes rule the phonons' mean energy, so the Huang–Rhys factor is a lower bound. The electron is taken from its band's edge, though by this method it first traps itself in this crystal, by 0.61 eV, which would lower the zero-phonon line by as much. In our tests in GaN, this method's emission peaks were 0.15 to 0.9 eV too low.", "At a charge of +1 the second hole comes out 2.07 eV less deep than the first, but from plain r²SCAN, which tends to spread such carriers. So that charge may well lie lower, and its energy and levels aren't settled. By this method a hole also traps itself in the perfect crystal, by 1.03 eV, so no more than the rest of its depth binds it to the defect.", "These numbers aren't settled, and are only for information. With the Fermi level at the valence-band top, the formation energy came out at 2.32 eV at a charge of +1. Counted from the valence-band top, the runs put the level (+1/0) at 0.15 eV.", "F₂ and O₂ are taken as no richer than at 1000 K and 1 bar, and all else is at 0 K. With the Fermi level less than 2.53 eV below the conduction-band bottom its energy is below zero, so it would form until it had pushed the Fermi level back."]}, "run_times": {"this_property": ["Our DFT code, r²SCAN single point, 6 runs: from 12 s (16 atoms, 75 k-points) to 38 s (64 atoms, 1 k-point, spin-polarised) on 4 vCPUs, summing to 2.4 min.", "Our DFT code, HSE06 single point with band energies (16 atoms, 32 k-points, bands at 1 k-point): 29 s on 16 vCPUs (AMD EPYC).", "Our DFT code, r²SCAN single point with band energies, 2 runs (16 atoms, 108 k-points): 13 s (bands at 14 k-points) and 19 s (bands at 4 k-points) on 4 vCPUs (Intel Xeon).", "Our DFT code, r²SCAN DFPT Γ-point phonons, permittivity and Born charges with their ground state (16 atoms, 75 k-points, further k-points of its own for the field's response): 20 s on 16 vCPUs (AMD EPYC).", "pydefect, finite-size charge corrections, 13 runs: 2 to 3 s each on 4 vCPUs, summing to 31 s.", "Its runs, timed or not, include those on the perfect crystal, and any on an element, but not those behind its hull of competing phases."]}}